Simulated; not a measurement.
{"formula": "ZnO", "space_group": "P6_3mc", "property": "large polarons", "method": {"name": "r²SCAN, by Fröhlich's model and Feynman's solution of it, from the band masses, the Born charges and the vibrations at Γ", "program": "dft", "known_error": "In our tests on six simple semiconductors and halides, the electrons' coupling lay within 20% of the value that follows from measurements in five (listed by Devreese, arXiv:cond-mat/0004497) and was half of it in CuCl (whose measured phonon we took from memory), and holes, edges of d or f bands and compounds of Pb, Bi or Po weren't tested."}, "notes": ["Masses are in electron masses, at the polar phonons' energy from each band edge, and α is the Fröhlich coupling. The model leaves out short-range forces, which can trap a carrier whatever its α.", "The remaining notes are on the crystal's structure and ground state.", "The gap of an oxide of Zn, Cd, In or tetravalent Sn in r²SCAN is often half the real one."], "caution": "Some of these results are doubtful; see the notes after them.", "values": {"electron_frohlich_coupling": 0.74, "electron_polaron_binding_meV": 52, "electron_polaron_mass_m_e": 0.24, "hole_frohlich_coupling": 2.01, "hole_polaron_binding_meV": 144, "hole_polaron_mass_m_e": 3.0, "mean_longitudinal_polar_phonon_meV": 70}, "structure": {"cell": {"a": 3.236, "c": 5.21}, "sites": [["Zn", "2b", "1/3", "2/3", 0], ["O", "2b", "1/3", "2/3", 0.3798]], "relaxed_in": "r²SCAN", "starting_structure": "a measured one from the Crystallography Open Database"}, "ground_state": {"method": "r²SCAN", "program": "dft", "energy_above_hull_meV_per_atom": 0, "magnetic_order": "none"}, "notes_on_the_results": {"notes": ["ε∞ is 4.37 and ε₀ is 9.11, and 1/ε∞ − 1/ε₀, as a mean over directions, is 0.119. The longitudinal polar modes that screen most lie at about 70 meV.", "Electrons, at Γ: the conductivity mass is 0.21, and α uses ⟨√m⟩² = 0.20. Summed over the polar modes, α is 0.74, and with a mean phonon of 70 meV the length √(ħ/2mω) is 16.6 Å. The polaron is bound by 52.1 meV, and its mass is 0.24.", "Holes, at Γ: the conductivity mass is 1.9, and α uses ⟨√m⟩² = 1.5, over 2 bands. Summed over the polar modes, α is 2.01, and with a mean phonon of 70 meV the length √(ħ/2mω) is 6.1 Å. The polaron is bound by 144 meV, and its mass is 3.0. With the band's anisotropy, the coupling adds to the polaron's mass, to first order, as α = 2.27 would in a round band. The bands' mixing, which is left out, would make the polaron heavier. By direction and band, the masses run from about 0.23 to 2.9 or more, so one mass stands for them only roughly.", "Each band within 0.12 eV of an edge is calculated out to 0.4 Å⁻¹ from it, and interpolated smoothly between the calculated directions. The conductivity mass is from the carriers' mean squared speed in those bands, by Boltzmann's weights. Their kT is set to two fifths of the phonons' energy, so that a parabolic band's current would be carried at that energy.", "For the coupling and the range of masses, a band is taken as a parabola in each direction, which understates α and the polaron's mass where it flattens further out. Where it doesn't reach the phonons' energy, the parabola is fitted where it comes nearest to that, and is rough. In the coupling, a split-off band counts by its Boltzmann factor at 300 K, or is left out if it's over 0.04 eV away and flat in some direction. A polaron's mass is the conductivity mass times the factor that Feynman's whole solution gives for the ellipsoid that best fits its band.", "With so narrow a calculated gap, ε∞ and a light band's mass can be far off, and the polarons' values with them."]}, "run_times": {"this_property": ["r²SCAN DFPT Γ-point phonons, permittivity and Born charges with their ground state (4 atoms, 600 k-points, 1,568-point k-mesh for the field's response in a reduced basis): 2.0 min on 4 vCPUs (Intel Xeon).", "r²SCAN single point with band energies (4 atoms, 245 k-points, bands at 42 k-points): 2 s on 4 vCPUs (AMD EPYC).", "Together these used 8.1 vCPU-minutes."]}}